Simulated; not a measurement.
{"formula": "BaPtBiSb", "space_group": "Cmcm", "property": "optical response and colour of a metal", "method": {"name": "r²SCAN+rVV10", "program": "dft", "known_error": "In our tests on 21 metals, its reflectance near 633 nm missed the measured one by 4 percentage points in the median, but by 19 to 28 in copper, TiN and AuAl₂, and in an earlier test by 38 in VN."}, "notes": ["The spectrum is that of independent particles, without local fields or spin–orbit coupling. The free electrons' damping isn't calculated, but taken as 0.1 eV. The transitions between bands are smeared by 0.1 eV, and their lifetimes, which would smooth peaks and dips, are left out.", "A reflectance is a flat surface's at normal incidence, and the colour is that of its mirror reflection in daylight. They and ε are means over polarisations. The film is free-standing and has that mean ε, and the sunlight is AM1.5G. The sphere is far smaller than the wavelength, and a value for a range is a mean over photon energy.", "The lowest plasmon is taken as the first energy at which ε₁ rises through zero with an ε₂ under 2, or under 5 if that zero is sharp. The strongest peak of energy loss can lie far higher. Over 8 eV ε₁ often grazes zero, so the plasmon can be many eV wide, and another zero could have counted. Its energy hasn't been tested against measurement."], "structure": {"cell": {"a": 4.933, "b": 18.672, "c": 5.059}, "sites": [["Ba", "4c", 0, 0.1044, 0.25], ["Pt", "4c", 0, 0.3192, 0.25], ["Bi", "4c", 0, 0.7486, 0.25], ["Sb", "4c", 0, 0.4596, 0.25]], "relaxed_in": "r²SCAN+rVV10", "starting_structure": "a calculated one from the Open Quantum Materials Database"}, "values": {"unscreened_plasma_energy_of_free_electrons_eV": 3.81, "least_unscreened_plasma_energy_over_polarisations_eV": 2.47, "polarisation_of_plasmon_and_onset": "along c", "lowest_plasmon_eV": 11.23, "interband_onset_eV": null, "reflectance_percent": {"450 nm": 41, "550 nm": 44, "633 nm": 49, "650 nm": 49}, "permittivity_at_633_nm": {"ε1": -0.07, "ε2": 12}, "interband_ε2": {"0.5 eV": 56, "0.75 eV": 41, "1 eV": 22, "1.25 eV": 18, "1.5 eV": 15, "2 eV": 12, "3 eV": 9.6, "5 eV": 8.4}, "plasmonic_quality_−ε1/ε2_at_633_nm": 0.01, "colour_CIELAB": {"L*": 73, "a*": 2, "b*": 5, "C*": 5}, "sunlight_absorbed_by_an_opaque_piece_percent": 46, "daylight_through_a_10_nm_film_percent": 37, "width_of_hyperbolic_range_eV": 0.0, "absorption_of_a_small_sphere_in_water_um2_per_um3": {"400 to 700 nm": 21, "700 to 1350 nm": 7.4}, "mean_interband_ε2_from_800_to_2500_nm": 28}, "ground_state": {"method": "r²SCAN+rVV10", "program": "dft", "energy_above_hull_meV_per_atom": 35, "magnetic_order": "none"}, "notes_on_the_results": {"notes": ["The free electrons' plasma energy is 3.81 eV (4.0 along a, 2.5 along b and 4.6 along c). The plasmon is given for light polarised along c, where the crystal conducts best. That polarisation's ε₁ first rises through zero at 4.06 eV, but with an ε₂ of 6.7 that is too damped to count as a plasmon. The lowest zero that is sharp, or has little loss, is the plasmon at 11.23 eV.", "For light polarised along c, the ε₂ of the transitions between bands is already over 1 at 0.3 eV, the lowest energy that is looked at, so no onset is given. A clear window, in which it stays under 1 just above the plasmon, is looked for only where the plasmon lies under 5 eV.", "At 633 nm, by axis, ε is 0.52 + 7.9i along a, 7.3 + 17i along b and −8.1 + 11i along c. Depending on the polarisation, it reflects 37% along a, 46% along b and 63% along c, a contrast of 26 points.", "The absorption of a small sphere of it in water has no strong, clear peak between 0.5 and 5 eV, but rises to 58 μm² per μm³ by 5 eV. The sphere's plasmon needs ε₁ near −3.5 and a small ε₂.", "From 0.59 eV to 4.35 eV, ε₁ is negative for one polarisation and positive for another, and that is the widest of several such stretches. But to count as hyperbolic it has to be larger in size than ε₂ in both, and no such range is 0.05 eV wide. Within that stretch it comes nearest at 1.16 eV, where ε is −9.6 + 14i along a, 11 + 17i along b and −28 + 25i along c.", "The remaining notes are on the crystal's structure and ground state.", "The crystal lies 35 meV per atom above another structure of this formula, one from OQMD in space group Cmcm too but with its atoms arranged differently."]}, "run_times": {"this_property": ["r²SCAN+rVV10 single point with independent-particle optics (8 atoms, 280 k-points, 140-point k-mesh for the optics, 143 bands, k·p interpolation between the k-points): 2.3 min on 4 vCPUs (Intel Xeon)."]}}